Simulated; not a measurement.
{"formula": "Sr3AsCl3", "space_group": "Pm-3m", "property": "relaxed structure and formation energy", "method": {"name": "r²SCAN+rVV10", "program": "dft", "known_error": "On compounds with a large volume per atom in our tests, it missed measured formation enthalpies by 0.06 eV per atom and volumes by 1.7% on average. Its competing phases and elements may have used any of our builds. Put on one zero, their energies agreed within 0.13 meV per atom in nine of ten, but about one magnetic run in fifty ended in another state."}, "notes": ["A learned potential took the relaxation's first steps, and DFT finished it. No distortion of lower symmetry was looked for, except any that an order of spins or orbitals brings, so the crystal may be unstable against one.", "The hull is built from a list of measured and predicted phases of these elements, in the same method. Most of those were relaxed by a learned potential and then loosely by DFT, which in a few left the potential's cell as it was.", "The formation energy is relative to fcc Sr (ferromagnetic in r²SCAN+rVV10, unlike the real metal; the moments lower that metal by about 8 meV per Sr atom), grey As and Cl₂ molecules.", "Our list of phases has no other structure of this formula, so none was compared.", "The gap in r²SCAN+rVV10 is typically 20 to 30% too narrow, by our tests."], "values": {"formation_energy_eV_per_atom": -2.391, "energy_above_hull_meV_per_atom": 17, "cohesive_energy_eV_per_atom": 4.22, "band_gap_eV": 1.93, "gap_is_direct": true, "least_direct_gap_eV": 1.93, "density_g_per_cm3": 3.33, "volume_Å3_per_atom": 31.68, "magnetic_order": "none", "dimensions_of_bonding": 3, "is_polar": false, "nearest_neighbours_Å": {"Sr–As": 3.03, "Sr–Cl": 3.03}, "neighbours": {"Sr": "2 As at 3.03 Å and 4 Cl at 3.03 Å [SrAs₂Cl₄ octahedron]", "As": "6 Sr at 3.03 Å", "Cl": "4 Sr at 3.03 Å"}, "lowest_mixture_of_other_formulas": [{"formula": "Sr2AsCl", "space_group": "I4_1/amd", "share_of_atoms": 0.571, "formation_energy_eV_per_atom": -2.015, "structure_is_from": "our own calculations"}, {"formula": "SrCl2", "space_group": "Pnma", "share_of_atoms": 0.429, "formation_energy_eV_per_atom": -2.932, "structure_is_by_analogy": true}], "energy_above_that_mixture_meV_per_atom": 17}, "structure": {"cell": {"a": 6.053}, "sites": [["Sr", "3c", 0, 0.5, 0.5], ["As", "1b", 0.5, 0.5, 0.5], ["Cl", "3d", 0.5, 0, 0]], "relaxed_in": "r²SCAN+rVV10", "before_relaxation": {"source": "a calculated one, made by putting other elements into a structure from the Materials Project or the Crystallography Open Database and relaxing it with the learned potential PET-OMat", "space_group": "Pm-3m", "cell": {"a": 6.123}, "sites": [["Sr", "3c", 0, 0.5, 0.5], ["As", "1b", 0.5, 0.5, 0.5], ["Cl", "3d", 0.5, 0, 0]]}}, "notes_on_the_results": {"notes": ["Through its 2 As and 4 Cl, Sr shares edges with 8 Sr, and corners with 6 Sr (Sr–As/Cl–Sr 180°).", "The SrCl₂ in the mixture lies 9 meV per atom below a measured form, which is in space group Fm-3m (COD 1541509).", "The relaxed crystal is itself among the listed phases, one built by analogy with a form of Ca₃AsCl₃.", "No moments survive from a start with parallel spins.", "The band gap is direct, at Γ."]}, "run_times": {"relaxation_and_ground_state": ["The learned potential PET-MAD, first guess at the structure, which DFT may not use (7 atoms): 10 s on 4 vCPUs (AMD EPYC).", "r²SCAN+rVV10 single point, 2 runs (7 atoms): 7 s (256 k-points) and 8 s (54 k-points, spin-polarised) on 4 vCPUs (Intel Xeon).", "r²SCAN+rVV10 relaxation (7 atoms, 54 k-points, 4 steps): 4 s on 4 vCPUs (AMD EPYC 9R45).", "r²SCAN+rVV10 single point with band energies, 2 runs (7 atoms, 54 k-points): 6 s (bands at 2 k-points) and 10 s (bands at 19 k-points) on 4 vCPUs (Intel Xeon Platinum 8488C).", "Together these used 3.0 vCPU-minutes."]}}